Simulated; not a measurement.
{"formula": "Hf6AlSn2", "space_group": "P-62m", "property": "relaxed structure and formation energy", "method": {"name": "r²SCAN", "program": "dft", "known_error": "On alloys and other crystals with few anions or none in our tests, it missed measured formation enthalpies by 0.05 eV per atom and volumes by 1.5% on average. Its competing phases and elements may have used any of our builds. Put on one zero, their energies agreed within 0.13 meV per atom in nine of ten, but about one magnetic run in fifty ended in another state."}, "notes": ["A learned potential took the relaxation's first steps, and DFT finished it. No distortion of lower symmetry was looked for, except any that an order of spins or orbitals brings, so the crystal may be unstable against one.", "The values with spin–orbit coupling rest on a further run, with no atom moved. All the others leave it out.", "The hull is built from a list of measured and predicted phases of these elements, in the same method. Most of those were relaxed by a learned potential and then loosely by DFT, which in a few left the potential's cell as it was.", "In our tests the cohesive energies of 22 transition metals missed by 0.4 eV per atom on average, and a compound carries its elements' errors in proportion.", "The states at the Fermi level are averaged over about 0.1 eV.", "A label such as Hf1 counts that element's sites, in the structure's order.", "The formation energy is relative to hcp Hf, fcc Al and grey Sn.", "Our list of phases has no other structure of this formula, so none was compared.", "r²SCAN puts grey tin, the reference for Sn, about 0.1 eV per atom too far below white tin, the metal (against the real difference in Mehl et al., arXiv:2010.07168). So a metal's formation energy can be about 0.1 eV too high for each Sn atom, as our fit to measured intermetallics also finds, with a wide scatter. That changes its energy above the hull only where elemental Sn is a competing phase."], "values": {"formation_energy_eV_per_atom": -0.379, "energy_above_hull_meV_per_atom": 17, "cohesive_energy_eV_per_atom": 5.74, "band_gap_eV": 0.0, "states_at_fermi_level_per_eV_per_atom": 0.49, "unenhanced_sommerfeld_coefficient_mJ_per_K2_per_mol_of_atoms": 1.15, "density_g_per_cm3": 11.45, "volume_Å3_per_atom": 21.52, "magnetic_order": "none", "formation_energy_with_spin_orbit_eV_per_atom": -0.382, "band_gap_with_spin_orbit_eV": 0.0, "states_at_fermi_level_with_spin_orbit_per_eV_per_atom": 0.5, "dimensions_of_bonding": 3, "is_polar": false, "nearest_neighbours_Å": {"Hf–Al": 2.69, "Hf–Sn": 2.93}, "neighbours": {"Hf1": "1 Al at 3.01 Å, 4 Sn at 3.03 Å and 6 Hf (4 at 3.26 and 2 at 3.34 Å)", "Hf2": "2 Al at 2.69 Å, 2 Sn at 2.93 Å and 8 Hf (6 at 3.26 and 2 at 3.34 Å)", "Al": "9 Hf (6 at 2.69 and 3 at 3.01 Å) [tricapped trigonal prism]", "Sn": "9 Hf (3 at 2.93 and 6 at 3.03 Å)"}, "shortest_distances_of_other_pairs_Å": {"Al–Al": 3.84, "Sn–Sn": 3.84}, "lowest_mixture_of_other_formulas": [{"formula": "Hf5AlSn2", "space_group": "I4/mcm", "share_of_atoms": 0.889, "formation_energy_eV_per_atom": -0.446, "structure_is_from": "our own calculations"}, {"formula": "Hf", "share_of_atoms": 0.111}], "energy_above_that_mixture_meV_per_atom": 17}, "structure": {"cell": {"a": 7.629, "c": 3.843}, "sites": [["Hf", "3f", 0.3952, 0, 0], ["Hf", "3g", 0.7533, 0, 0.5], ["Al", "1a", 0, 0, 0], ["Sn", "2d", "1/3", "2/3", 0.5]], "relaxed_in": "r²SCAN", "before_relaxation": {"source": "a calculated one from the Alexandria database", "space_group": "P-62m", "cell": {"a": 7.663, "c": 3.847}, "sites": [["Hf", "3f", 0.3938, 0, 0], ["Hf", "3g", 0.7529, 0, 0.5], ["Al", "1a", 0, 0, 0], ["Sn", "2d", "1/3", "2/3", 0.5]]}}, "notes_on_the_results": {"notes": ["The relaxed crystal is itself among the listed phases, one from Alexandria.", "No lower state came from starting with parallel spins."]}, "run_times": {"relaxation_and_ground_state": ["The learned potential PET-MAD, first guess at the structure, which DFT may not use (9 atoms): 17 s on 4 vCPUs (Intel Xeon).", "r²SCAN single point, 5 runs (9 atoms): from 12 s (225 k-points, light settings) to 29 s (637 k-points) on 4 vCPUs (AMD EPYC), summing to 1.9 min.", "r²SCAN relaxation (9 atoms, 250 k-points, 7 steps): 45 s on 4 vCPUs (AMD EPYC).", "r²SCAN single point with band energies (9 atoms, 250 k-points, bands at 128 k-points): 19 s on 16 vCPUs (AMD EPYC).", "r²SCAN single point with density of states (9 atoms, 128 k-points, 1,024-point k-mesh for the density of states): 31 s on 4 vCPUs (AMD EPYC).", "r²SCAN+SOC single point with density of states (9 atoms, 128 k-points, 1,024-point k-mesh for the density of states): 40 s on 16 vCPUs (AMD EPYC).", "Together these used 29 vCPU-minutes."]}}